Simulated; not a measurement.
{"formula": "Rb4AgAuAs2", "space_group": "C2/m", "property": "band gap", "method": {"name": "HSE06, without phonons or spin–orbit coupling, but for the values that name the coupling", "program": "dft", "known_error": "In our tests on 80 compounds of Cu or Ag, HSE06 missed the measured gap by 0.35 eV on average, and was usually too narrow."}, "notes": ["The change that spin–orbit coupling makes to the gap is from HSE06 made self-consistent with it."], "values": {"band_gap_eV": 1.68, "gap_type": "direct", "valence_top_at": "Γ", "conduction_bottom_at": "Γ", "least_direct_gap_eV": 1.68, "band_gap_with_spin_orbit_eV": 1.63, "least_direct_gap_with_spin_orbit_eV": 1.63}, "structure": {"cell": {"a": 7.908, "b": 10.367, "c": 6.204, "beta": 90.46}, "sites": [["Rb", "8j", 0.1466, 0.3292, 0.7468], ["Ag", "2a", 0, 0, 0], ["Au", "2c", 0, 0, 0.5], ["As", "4i", 0.2512, 0, 0.7492]], "relaxed_in": "r²SCAN+rVV10", "starting_structure": "a calculated one from the Open Quantum Materials Database"}, "ground_state": {"method": "r²SCAN+rVV10", "program": "dft", "energy_above_hull_meV_per_atom": 0, "band_gap_eV": 1.31, "band_gap_with_spin_orbit_eV": 1.26, "magnetic_order": "none"}, "run_times": {"this_property": ["HSE06 single point with band energies (8 atoms, 64 k-points, bands at 1 k-point): 20 s on 16 vCPUs (AMD EPYC).", "HSE06 single point (8 atoms, 3×3×3 k-mesh): 9 s on 16 vCPUs (AMD EPYC).", "HSE06+SOC single point (8 atoms, 3×3×3 k-mesh): 43 s on 16 vCPUs (AMD EPYC).", "Together these used 19 vCPU-minutes."]}}